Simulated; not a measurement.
{"material": "amorphous Hf₅₉Al₂₉Zr₁₂ oxide", "nominal_atomic_percent": {"Al": 10.16, "Hf": 20.67, "O": 64.97, "Zr": 4.2}, "how_its_cells_were_made": "The learned potential PET-MAD-S 1.6 cooled 6 melts of about 98 atoms (starting temperature 4100 to 4500 K) at 91 to 270 K/ps, with its pressure corrected to DFT's, to 45% of their starting temperature, and then to 300 K in a few ps. VASP, in r²SCAN+rVV10 without spin, then relaxed each glass's atoms and volume at 0 K. Springs kept the hot anions from pairing. So fast a quench leaves more disorder than a real glass has, and the composition may really crystallise or unmix.", "cell": "Number 5 of 6. One cell's values scatter about the glass's.", "atoms_in_the_cell": {"Al": 10, "Hf": 21, "O": 65, "Zr": 4}, "structure": {"method": "A learned potential's quench, last relaxed in r²SCAN+rVV10 by our DFT code.", "cubic_cell_side_angstrom": 10.545, "positions_angstrom": {"Al": [[4.55, 0.5, 8.74], [7.3, 6.81, 1.16], [10.45, 9.91, 5.1], [7.66, 4.39, 6.27], [2.61, 4.84, 10.04], [5.72, 1.36, 1.62], [1.26, 5.59, 2.81], [0.13, 6.12, 10.32], [10.48, 0.91, 2.85], [0.98, 6.85, 5.41]], "Hf": [[9.95, 3.44, 4.45], [6.19, 1.9, 5.01], [5.23, 6.54, 5.8], [4.79, 6.51, 9.08], [0.07, 4.63, 7.54], [7.78, 3.58, 1.89], [5.93, 9.28, 0.11], [8.9, 1.42, 6.77], [3.06, 2.78, 3.53], [5.7, 8.95, 3.53], [10.1, 8.68, 7.77], [9.55, 8.72, 1.3], [3.14, 8.92, 6.51], [8.59, 6.6, 4.36], [7.91, 6.42, 8.77], [6.85, 9.45, 6.59], [2.75, 1.18, 0.68], [0.31, 3.2, 0.79], [2.11, 8.56, 2.92], [6.74, 3.11, 9.07], [4.65, 5.92, 2.19]], "O": [[6.42, 4.98, 9.46], [6.98, 5.55, 5.15], [9.68, 2.59, 2.52], [8.13, 8.33, 7.89], [6.6, 2.44, 0.49], [0.64, 4.43, 9.5], [1.35, 5.62, 6.53], [4.79, 0.52, 0.08], [2.68, 6.61, 2.58], [6.93, 0.96, 6.75], [10.36, 2.86, 6.55], [0.52, 5.17, 1.31], [1.66, 8.77, 8.03], [1.5, 1.68, 2.36], [8.78, 4.75, 3.31], [7.98, 9.59, 0.01], [10.27, 8.03, 5.82], [0.24, 6.57, 3.83], [4.04, 5.65, 0.31], [8.97, 10.04, 6.13], [2.45, 3.28, 0.41], [6.36, 0.01, 4.62], [4.18, 2.28, 5.13], [6.19, 3.51, 6.86], [3.64, 4.81, 8.58], [4.06, 1.65, 2.21], [8.34, 7.58, 2.49], [6.3, 6.57, 7.53], [6.23, 10.24, 1.96], [2.2, 2.76, 7.45], [3.85, 7.26, 7.41], [5.07, 6.97, 3.86], [0.6, 1.5, 10.28], [7.37, 8.11, 4.98], [4.1, 4.23, 2.95], [8.34, 1.8, 8.72], [4.08, 8.28, 10.02], [10.11, 1.2, 4.58], [8.09, 2.85, 5.34], [9.42, 5.14, 5.72], [9.61, 0.19, 1.5], [6.58, 7.33, 10.05], [8.41, 4.51, 7.92], [3.66, 0.24, 7.15], [10.37, 9.15, 9.88], [2.73, 0.29, 9.37], [6.66, 5.28, 1.75], [10.24, 0.3, 8.04], [10.04, 6.61, 8.47], [1.32, 4.03, 3.75], [3.79, 9.42, 3.37], [1.4, 10.32, 5.97], [4.07, 4.99, 5.77], [5.06, 8.73, 5.8], [1.84, 6.56, 9.91], [4.96, 2.23, 8.63], [2.3, 9.81, 1.22], [2.29, 7.93, 4.97], [5.84, 9.8, 8.52], [8.92, 6.66, 0.18], [5.81, 7.81, 1.69], [0.3, 9.6, 3.38], [0.76, 7.84, 1.27], [8.94, 3.5, 0.24], [6.6, 2.31, 3.03]], "Zr": [[2.07, 8.58, 10.09], [1.71, 0.91, 7.68], [4.03, 3.53, 7.07], [9.35, 0.54, 9.98]]}}, "density": {"method": "The volume that VASP's r²SCAN+rVV10 gave after the learned potential's quench.", "known_error": "It was 4% from the measured density (root mean square) in 45 oxide glasses and dense films.", "g_per_cm3": 7.68}, "thermal_conductivity": {"method": "Calculated by the harmonic theory of Allen and Feldman, in r²SCAN+rVV10 without spin, by our plane-wave PAW DFT code. That relaxed the cell's atoms again at its volume, to 0.003 eV/Å, and found its force constants by perturbation theory, at 500 eV and Γ. They were interpolated to 4×4×4 wavevectors, with the long-ranged forces of the Born charges. A mode's diffusivity sums its couplings to the others by the heat flux, and we gave that sum's delta function a Gaussian's standard deviation of 1.2 meV, which is four spacings of the lower half of the modes. The modes have Bose–Einstein statistics, and the structure is frozen at every temperature. Anharmonicity, the long free paths of sound waves, any electrons' heat and a film's interfaces are left out.", "known_error": "It usually reads low, and it failed its check on films. For about 55 bulk oxide glasses at room temperature, it gave a median 0.8 of the measured value, and 0.65 to 1.1 for eight in ten. About a quarter of those were measured as diffusivities, which we multiplied by our own heat capacities. For 19 oxide and nitride films the median was 0.8 too, but that range was 0.5 to 1.6, and it predicted the changes between one laboratory's films no better than assuming none. In–Zn and In–Ga–Zn oxides read 0.45 to 0.75, and no oxide of Hf or Zr could be checked. Other temperatures are nearly unchecked, and the cold values can be much lower still, as Si₃N₄'s was at 100 K.", "at_300_k_w_per_m_k": 0.853, "along_x_y_and_z_at_300_k_w_per_m_k": [0.832, 0.845, 0.88], "by_temperature_w_per_m_k": {"100 K": 0.393, "150 K": 0.557, "200 K": 0.686, "250 K": 0.782, "300 K": 0.853, "400 K": 0.943, "500 K": 0.994, "600 K": 1.02}}, "dielectric_response": {"method": "Perturbation theory in r²SCAN+rVV10 by our DFT code, on a shifted 2×2×2 mesh, with the ions' part from the harmonic modes at Γ. One soft mode can dominate that part in a cell.", "known_error": "These weren't themselves checked against measurements. In 356 oxide cells both constants were a median 2% above those of a method in VASP, whose static constant erred by about 25% against measured oxides. That one was 1.6 to 1.8 times too high for five of nine films with much La or Zr, and only 0.4 to 0.6 of the four highest measured constants, those of Nb₂O₅, SrTa₂O₆, LaLuO₃ and a bismuth borate.", "electronic_dielectric_constant": 4.09, "static_dielectric_constant": 17.9, "mean_born_charges_e": {"Al": 2.99, "Hf": 4.94, "O": -2.36, "Zr": 4.95}}, "notes_on_the_results": {"remarks": ["1 of the 6 melts showed Bragg peaks at first, and ended amorphous only when cooled again, faster."]}, "run_times": ["r²SCAN+rVV10 relaxation, perturbation theory with a field and Allen–Feldman sums in our DFT code (100 atoms): 690 s on 16 vCPUs (AMD EPYC)."]}